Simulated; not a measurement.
{"formula": "Tl2MnCrS4", "space_group": "Fddd", "property": "relaxed structure and formation energy", "method": {"name": "r²SCAN+rVV10", "program": "our DFT code"}, "notes": ["A learned potential took the relaxation's first steps, and DFT finished it. No distortion of lower symmetry was looked for, except any that an order of spins or orbitals brings, so the crystal may be unstable against one.", "The values with spin–orbit coupling rest on a further run, with no atom moved and the spins started along c. All the others leave it out. In our tests on six compounds, our DFT code and VASP differed by 0.01 eV per atom on average in the coupling's effect on the formation energy.", "The hull is built from a list of measured and predicted phases of these elements, in the same method. Most of those were relaxed by a learned potential and then loosely by DFT, which in a few left the potential's cell as it was.", "In our tests the cohesive energies of 22 transition metals missed by 0.4 eV per atom on average, and a compound carries its elements' errors in proportion.", "Without spin–orbit coupling, which lowers free atoms of Tl, Pb, Bi and Po, the cohesive energy is too high.", "Our list of phases has no other structure of this formula, so none was compared.", "Without a U, the gap in r²SCAN+rVV10 of a compound with moments on an open d shell can be several times too narrow.", "r²SCAN+rVV10 can choose the wrong magnetic order, or give one to a crystal that really has none."], "values": {"formation_energy_eV_per_atom": -0.682, "energy_above_hull_meV_per_atom": 118, "cohesive_energy_eV_per_atom": 3.71, "band_gap_eV": 0.49, "gap_is_direct": false, "least_direct_gap_eV": 0.72, "density_g_per_cm3": 5.39, "volume_Å3_per_atom": 24.81, "magnetic_order": "antiferromagnetic", "kind_of_order_is_decided_in_this_method": true, "net_moment_μB_per_formula_unit": 0.0, "formation_energy_with_spin_orbit_eV_per_atom": -0.641, "band_gap_with_spin_orbit_eV": 0.47, "dimensions_of_bonding": 3, "is_polar": false, "nearest_neighbours_Å": {"Cr–S": 2.17, "Mn–S": 2.37, "Tl–S": 3.2}, "neighbours": {"Tl": "8 S at 3.20 to 3.58 Å", "Mn": "4 S at 2.37 Å and 2 Cr at 2.81 Å [MnS₄ tetrahedron, angles 97 to 116°]", "Cr": "4 S at 2.17 Å and 2 Mn at 2.81 Å [CrS₄ tetrahedron]", "S": "1 Cr at 2.17 Å, 1 Mn at 2.37 Å (Cr–S–Mn 76°) and 4 Tl at 3.20 to 3.58 Å"}, "shortest_distances_of_other_pairs_Å": {"Tl–Mn": 3.85, "Tl–Cr": 3.85}, "lowest_mixture_of_other_formulas": [{"formula": "Tl2MnCr2S6", "space_group": "C2/m", "share_of_atoms": 0.688, "formation_energy_eV_per_atom": -0.846, "structure_is_from": "Alexandria"}, {"formula": "Tl2Mn3S4", "space_group": "Ibam", "share_of_atoms": 0.188, "formation_energy_eV_per_atom": -0.883, "structure_is_from": "our own calculations"}, {"formula": "Tl2S", "space_group": "P3", "share_of_atoms": 0.125, "formation_energy_eV_per_atom": -0.418, "structure_is_from": "the Materials Project"}], "energy_above_that_mixture_meV_per_atom": 118}, "structure": {"origin_choice": 2, "cell": {"a": 5.622, "b": 12.954, "c": 21.802}, "sites": [["Tl", "16g", 0.125, 0.125, 0.4449], ["Mn", "8a", 0.125, 0.125, 0.125], ["Cr", "8b", 0.125, 0.125, 0.625], ["S", "32h", 0.097, 0.2785, 0.933]], "relaxed_in": "r²SCAN+rVV10", "before_relaxation": {"source": "a calculated one from the Alexandria database", "space_group": "Fddd", "origin_choice": 2, "cell": {"a": 5.462, "b": 13.274, "c": 22.291}, "sites": [["Tl", "16g", 0.125, 0.125, 0.4471], ["Mn", "8a", 0.125, 0.125, 0.125], ["Cr", "8b", 0.125, 0.125, 0.625], ["S", "32h", 0.1045, 0.2808, 0.931]]}}, "notes_on_the_results": {"notes": ["Through its 8 S, Tl shares faces with 2 Tl, edges with 6 Tl, 2 Mn and 3 Cr, and corners with 4 Tl, 4 Mn and 2 Cr. Through its 4 S, Mn shares edges with 4 Tl and 2 Cr, and corners with 8 Tl. Through its 4 S, Cr shares edges with 6 Tl and 2 Mn, and corners with 4 Tl.", "The formation energy is relative to hcp Tl, antiferromagnetic δ-Mn (lower in r²SCAN+rVV10 than its usual form), antiferromagnetic bcc Cr and orthorhombic S₈.", "The band gap is indirect, from a point near k = (0.44, 0, 0) to Γ. The least direct gap lies at Γ. Here k is in the reciprocal axes of the conventional cell."], "on_the_method": {"known_error": "On compounds with a large volume per atom in our tests, it missed measured formation enthalpies by 0.06 eV per atom and volumes by 1.7% on average. Its competing phases and elements may have used any of our builds. Put on one zero, their energies agreed within 0.13 meV per atom in nine of ten, but about one magnetic run in fifty ended in another state."}}, "run_times": {"relaxation_and_ground_state": ["The learned potential PET-OMat, first guess at the structure, which DFT may not use (16 atoms): 11 s on 4 vCPUs (AMD EPYC).", "Our DFT code, r²SCAN+rVV10 single point (16 atoms, 30 k-points, spin-polarised): 25 s on 4 vCPUs (Intel Xeon).", "Our DFT code, r²SCAN+rVV10 single point, 21 runs (spin-polarised, light settings): from 10 s (16 atoms, 160 k-points) to 61 s (32 atoms, 80 k-points) on 16 vCPUs (Intel Xeon), summing to 11 min.", "Our DFT code, r²SCAN+rVV10 relaxation, 12 runs (spin-polarised): from 32 s (32 atoms, 36 k-points, 2 steps) to 3.9 min (32 atoms, 36 k-points, 12 steps) on 16 vCPUs (Intel Xeon), summing to 21 min.", "Our DFT code, r²SCAN+rVV10 single point with band energies, 3 runs (16 atoms, spin-polarised): from 24 s (48 k-points, bands at 12 k-points) to 87 s (320 k-points, bands at 96 k-points) on 16 vCPUs (Intel Xeon), summing to 2.6 min.", "Our DFT code, r²SCAN+rVV10+SOC single point with band energies (16 atoms, 48 k-points, bands at 12 k-points): 33 s on 16 vCPUs (Intel Xeon).", "Together these used 9.4 vCPU-hours."]}}